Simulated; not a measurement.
{"formula": "Ti3Sn5S12", "space_group": "Pm", "property": "surface energy and band edges", "of": {"face": "(1 0 0)", "terminations": ["Sn, with S at 1.25 Å, S at 1.78 Å, Ti (out of TiS) at 2.64 Å and S at 3.91 Å beneath it as cut", "Sn, with S (out of TiS) at 1.25 Å, S at 1.74 Å, Ti at 2.69 Å and S at 4.03 Å beneath it as cut"]}, "method": {"name": "r²SCAN+rVV10 on a slab, with HSE06 for the band edges that are marked so", "program": "dft", "known_error": "We haven't tested such a face's values against measurement."}, "notes": ["Layers, chains or molecules can stay where the learned potential left them, with forces under the limit, so the outer atoms' moves are unsure.", "The cut isn't flat, but goes round some atoms.", "The cut breaks only long contacts, 4.1 Sn–S (3.00 to 3.17 Å) per nm², for the two new faces together.", "The slab's two sides differ, so its energy and stress are their means, and any pair of numbers is in the order of the terminations.", "The slab is bare and stoichiometric. A learned potential (PET-OMat) chose its cut and starting positions, from which r²SCAN+rVV10 relaxed it, with its middle held. A reconstruction may have been missed.", "The values leave out spin–orbit coupling."], "caution": "Some of these results are doubtful; see the notes after them.", "values": {"mean_surface_energy_J_per_m2": 0.38, "ionisation_energy_eV": null, "electron_affinity_eV": null, "mean_tensile_surface_stress_averaged_over_directions_N_per_m": 0.3, "outer_atoms_move_out_from_slab_middle_A": [{"Sn": -0.07}, {"Sn": -0.08}]}, "structure": {"cell": {"a": 9.017, "b": 3.608, "c": 13.567, "beta": 90.47}, "sites": [["Ti", "1a", 0, 0, 0], ["Ti", "1a", 0.4836, 0, 0.6046], ["Ti", "1b", 0.1678, 0.5, 0.5123], ["Sn", "1a", 0.3626, 0, 0.2363], ["Sn", "1a", 0.8692, 0, 0.395], ["Sn", "1b", 0.2933, 0.5, 0.8833], ["Sn", "1b", 0.6754, 0.5, 0.1097], ["Sn", "1b", 0.7803, 0.5, 0.732], ["S", "1a", 0.0085, 0, 0.5702], ["S", "1a", 0.096, 0, 0.8392], ["S", "1a", 0.3367, 0, 0.4549], ["S", "1a", 0.4968, 0, 0.0524], ["S", "1a", 0.5858, 0, 0.7711], ["S", "1a", 0.8602, 0, 0.1613], ["S", "1b", 0.0624, 0.5, 0.3498], ["S", "1b", 0.1551, 0.5, 0.0605], ["S", "1b", 0.3165, 0.5, 0.6627], ["S", "1b", 0.5595, 0.5, 0.2803], ["S", "1b", 0.6454, 0.5, 0.551], ["S", "1b", 0.8229, 0.5, 0.948]], "relaxed_in": "r²SCAN+rVV10", "starting_structure": "a calculated one from the Materials Project", "slab": {"atoms": 60, "thickness_A": 27.0, "surface_cell": {"a": 3.61, "b": 13.57, "gamma": 90.0}}}, "ground_state": {"method": "r²SCAN+rVV10", "program": "dft", "energy_above_hull_meV_per_atom": 7, "magnetic_order": "none"}, "notes_on_the_results": {"notes": ["Those differ slightly, which adds to the error of any difference between the runs, and can by itself fail a check.", "Once relaxed, the slab seems to have an electric field inside, which tilts its levels from one face to the other. So its levels are unreliable, and aren't given as values.", "The slab has a gap of at most 0.2 eV, because its faces have states of their own or charge passes between them. Moments or a larger reconstruction could widen the gap and lower the energy.", "The remaining notes are on the crystal's structure and ground state.", "In r²SCAN+rVV10, a gap as narrow as this crystal's is often half the real one, or less."]}, "run_times": {"this_property": ["The learned potential PET-OMat, first guess at the structure, which DFT may not use (20 atoms): 11 s on 4 vCPUs (Intel Xeon).", "The learned potential PET-OMat, screening and relaxations of candidate slabs, 3 runs (at most 128 atoms): from 2.2 min (1 face) to 7.8 min (14 faces) on 16 vCPUs (AMD EPYC), summing to 13 min.", "r²SCAN+rVV10 single point, 18 runs: from 14 s (20 atoms, 80 k-points) to 2.6 min (60 atoms, 60 k-points, cell with vacuum) on 16 vCPUs (AMD EPYC), summing to 19 min.", "r²SCAN+rVV10 single point, 5 runs (20 atoms): from 21 s (10 k-points, cell with vacuum) to 57 s (32 k-points, cell with vacuum) on 4 vCPUs, summing to 2.6 min.", "r²SCAN+rVV10 relaxation in a fixed cell, 2 runs (20 atoms, 21 k-points, cell with vacuum): 51 s (8 steps) and 73 s (7 steps) on 4 vCPUs.", "r²SCAN+rVV10 relaxation in a fixed cell, 8 runs (cell with vacuum): from 37 s (40 atoms, 21 k-points, 5 steps) to 3.0 min (60 atoms, 30 k-points, 8 steps) on 16 vCPUs, summing to 11 min.", "r²SCAN+rVV10 single point with band energies, 5 runs: from 12 s (20 atoms, 48 k-points, bands at 1 k-point) to 3.3 min (60 atoms, 60 k-points, bands at 21 k-points, cell with vacuum) on 16 vCPUs (AMD EPYC), summing to 8.2 min.", "r²SCAN+rVV10 single point with band energies (20 atoms, 36 k-points, bands at 1 k-point): 23 s on 4 vCPUs (AMD EPYC).", "HSE06 single point with band energies (20 atoms, 36 k-points, bands at 4 k-points): 31 s on 32 vCPUs (AMD EPYC).", "HSE06 single point (20 atoms, 36 k-points): 17 min on 32 vCPUs (Intel Xeon).", "HSE06 single point, 4 runs (cell with vacuum): from 32 s (20 atoms, 10 k-points) to 3.9 min (40 atoms, 12 k-points) on 16 vCPUs (AMD EPYC), summing to 8.4 min.", "Together these used 26 vCPU-hours.", "These runs were for 4 cuts of its faces together."]}}